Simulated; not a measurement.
{"formula": "Ni7IrZn4", "space_group": "P-1", "property": "Bader charges", "method": {"name": "r²SCAN, with Bader's analysis of the density", "program": "our DFT code", "known_error": "In our tests on over 100 crystals, our DFT code's and VASP's mean charges of an element differed by 0.01 e in the median, and by about 0.3 e at most, in perchlorates, where our DFT code's match a calculation with all the electrons."}, "notes": ["Sites are numbered by element in the order of the structure's list, and are given only where an element's atoms differ by 0.05 e or more.", "A Bader charge is not an oxidation state: in a salt it's usually smaller, and in an alloy it also counts how the atoms share the space.", "Our own script averages the atoms' charges, and gives any maximum of the density on a bond between two like atoms of a non-metal or metalloid to those atoms.", "Electrons between the atoms, as in an electride, count as an atom's unless the density has a maximum there.", "The values leave out spin–orbit coupling."], "structure": {"cell": {"a": 4.417, "b": 5.037, "c": 6.659, "alpha": 79.7, "beta": 72.03, "gamma": 89.91}, "sites": [["Ni", "1a", 0, 0, 0], ["Ni", "2i", 0.1677, 0.4192, 0.3345], ["Ni", "2i", 0.3313, 0.8319, 0.6663], ["Ni", "2i", 0.497, 0.7465, 0.9976], ["Ir", "1c", 0, 0.5, 0], ["Zn", "2i", 0.1746, 0.9268, 0.3284], ["Zn", "2i", 0.3339, 0.3295, 0.6659]], "relaxed_in": "r²SCAN", "starting_structure": "a calculated one from the Alexandria database"}, "values": {"mean_charges_e": {"Ni": -0.07, "Ir": -0.63, "Zn": 0.29}, "charges_of_unlike_sites_e": {"Ni1": -0.04, "Ni2": -0.11, "Ni3": -0.13, "Ni4": -0.01}, "mean_basin_volumes_Å3": {"Ni": 11.2, "Ir": 16.5, "Zn": 10.9}}, "ground_state": {"method": "r²SCAN", "program": "our DFT code", "energy_above_hull_meV_per_atom": 39, "magnetic_order": "none"}, "run_times": {"this_property": ["Our DFT code, r²SCAN single point with Bader charges (12 atoms, 700 k-points): 88 s on 16 vCPUs (Intel Xeon)."]}}